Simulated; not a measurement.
{"formula": "MnSb2S4", "space_group": "Pnma", "property": "a calculation that gave no result", "of": {"calculation": "the electrons' response", "settings": {"functional": "hse06"}}, "method": {"name": "the electrons' response in HSE06, for the crystal as relaxed in r²SCAN", "program": "dft"}, "notes": ["The remaining notes are on the crystal's structure and ground state.", "A real form can lie above another if it is made at high pressure or temperature. DFT can also misrank two forms, as r²SCAN puts rutile above anatase, and hcp Co above bcc.", "A non-collinear magnetic order, of which none was calculated, may be lower.", "r²SCAN can choose the wrong magnetic order, or give one to a crystal that really has none."], "caution": "The crystal's structure or ground state is in some doubt; see the notes after the results.", "structure": {"cell": {"a": 11.601, "b": 3.811, "c": 14.648}, "sites": [["Mn", "4c", 0.1838, 0.25, 0.1644], ["Sb", "4c", 0.0412, 0.25, 0.6183], ["Sb", "4c", 0.3583, 0.25, 0.4433], ["S", "4c", 0.0744, 0.25, 0.3149], ["S", "4c", 0.1964, 0.25, 0.7284], ["S", "4c", 0.2735, 0.25, 0.007], ["S", "4c", 0.4547, 0.25, 0.5948]], "relaxed_in": "r²SCAN", "starting_structure": "a measured one from the Crystallography Open Database"}, "ground_state": {"method": "r²SCAN", "program": "dft", "energy_above_hull_meV_per_atom": 12, "magnetic_order": "antiferromagnetic"}, "notes_on_the_results": {"notes": ["It was stopped before it finished.", "The remaining notes are on the crystal's structure and ground state.", "Another structure of this formula, one from the Materials Project in space group C2/m, lies 9 meV per atom below the crystal.", "Without a U, the gap in r²SCAN of a compound with moments on an open d shell can be several times too narrow."]}, "run_times": {"this_calculation": ["HSE06 single point (56 atoms, 8 k-points, spin-polarised): 3.1 min on 16 vCPUs (AMD EPYC).", "HSE06 DFPT permittivity and Born charges with their ground state, unfinished (56 atoms, 8 k-points, spin-polarised): 20 h on 32 vCPUs (AMD EPYC).", "Together these used 630 vCPU-hours."]}}